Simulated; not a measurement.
{"formula": "HgF2", "space_group": "Fm-3m", "property": "relaxed structure and ground state", "method": {"name": "rev-vdW-DF2", "program": "VASP 6.6.1", "in_general": "The crystal is relaxed with density functional theory in VASP, a plane-wave PAW code, using rev-vdW-DF2, a nonlocal van der Waals functional, with spin. DFT starts from a learned potential's guess (PET-MAD or PET-OMat) where that lies near the starting structure, and from the starting structure too where the guess goes far. A few collinear magnetic orders are tried wherever a moment survives, and the relaxation keeps the starting symmetry unless such an order lowers it. All this is at 0 K, for perfectly ordered crystals, without zero-point energy, spin–orbit coupling or a Hubbard U. VASP gives the energies, forces and stresses, and our own optimiser moves the atoms and the cell, with the stress corrected for the finite cutoff."}, "structure": {"cell": {"a": 5.592}, "sites": [["Hg", "4a", 0, 0, 0], ["F", "8c", 0.25, 0.25, 0.25]], "relaxed_in": "rev-vdW-DF2", "starting_structure": "a measured one from the Crystallography Open Database", "before_relaxation": {"space_group": "Fm-3m", "cell": {"a": 5.54}, "sites": [["Hg", "4a", 0, 0, 0], ["F", "8c", 0.25, 0.25, 0.25]]}}, "values": {"volume_Å3_per_atom": 14.57, "density_g_per_cm3": 9.06, "formation_energy_eV_per_atom": -1.462, "band_gap_eV": 0.83, "least_direct_gap_eV": 0.83, "magnetic_order": "none"}, "measured": ["Measured at an unlisted temperature: a = 5.540 Å (Ebert and Woitinek, Zeitschrift für anorganische und allgemeine Chemie, 1933; COD 1010580). Cells that old were often given in kX units, and so may be 0.2% too short. The relaxed volume is 2.8% larger."], "notes_on_the_results": {"notes": ["Relaxed HgF₂: space group Fm-3m, 3 atoms in the primitive cell, 14.57 Å³ per atom, 9.06 g/cm³", "Neighbours: Hg has 8 F at 2.42 Å [HgF₈ cube]. F has 4 Hg at 2.42 Å. The shortest Hg–Hg distance is 3.95 Å.", "Formation energy: −1.462 eV per atom, from β-Hg (space group I4/mmm; rev-vdW-DF2 puts this form 18 meV per atom lower than α-Hg) and F₂ molecules.", "Magnetism: no moments survive from a start with parallel spins.", "Band gap (rev-vdW-DF2): 0.83 eV, direct, at Γ."]}, "run_times": {"this_calculation": ["VASP, rev-vdW-DF2 single point, 2 runs (3 atoms): 15 s (8×8×8 k-mesh) and 18 s (5×5×5 k-mesh, spin-polarised, light settings) on 16 vCPUs (Intel Xeon).", "The learned potential PET-OMat, finite-difference Hessian to precondition DFT's relaxation, 2 runs (3 atoms): 15 s each on 4 vCPUs (Intel Xeon).", "VASP, rev-vdW-DF2 relaxation, 2 runs (3 atoms, 3 steps): 23 s (6×6×6 k-mesh) and 31 s (432 k-points) on 16 vCPUs (Intel Xeon).", "VASP, rev-vdW-DF2 single point with band energies (3 atoms, 432 k-points, bands at 110 k-points): 29 s on 16 vCPUs (AMD EPYC).", "Together these used 33 vCPU-minutes."]}}